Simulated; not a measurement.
{"formula": "ErZnAl", "space_group": "P6_3/mmc", "property": "surface energy and work function", "of": {"face": "(1 0 -1 0)", "termination": "ZnAl, with 2 Er at 1.27 Å beneath it as cut"}, "method": {"name": "r²SCAN on a slab", "program": "our DFT code", "known_error": "In our r²SCAN tests, work functions were 0.2 eV too low on average and up to 0.7 (37 faces of 16 crystals), and five elements' mean surface energies within 21% of measurement; compounds' are untested."}, "notes": ["The surface stress is rough: in our test on one face of a metal, it went from 0.8 to 1.9 N/m with the mesh and the thickness.", "The cut breaks 12.8 Er–Al (3.10 Å), 12.8 Er–Zn (3.10 Å) and 12.8 Zn–Al (2.55 Å) bonds per nm², for the two new faces together.", "The slab is bare and stoichiometric. A learned potential (PET-OMat) chose its cut and starting positions, from which r²SCAN relaxed it, with its middle held. A reconstruction may have been missed, and no other thickness was tried.", "The remaining notes are on the crystal's structure and ground state.", "A real form can lie above another if it is made at high pressure or temperature. DFT can also misrank two forms, as r²SCAN puts rutile above anatase, and hcp Co above bcc.", "Er is calculated as trivalent, with its 4f electrons held in the core, so their moment and levels are left out. Its PAW file is pslibrary's, regenerated with an added f projector that was set by agreement with VASP."], "caution": "The crystal's structure or ground state is in some doubt; see the notes after the results.", "values": {"surface_energy_J_per_m2": 1.71, "work_function_eV": 4.74, "tensile_surface_stress_averaged_over_directions_N_per_m": 2.3, "outer_atoms_move_out_from_slab_middle_A": {"Zn": 0.04, "Al": 0.1}}, "structure": {"cell": {"a": 4.412, "c": 7.1}, "sites": [["Er", "2a", 0, 0, 0], ["Zn", "2c", "1/3", "2/3", 0.25], ["Al", "2d", "1/3", "2/3", 0.75]], "relaxed_in": "r²SCAN", "starting_structure": "a calculated one from the Materials Project", "slab": {"atoms": 24, "thickness_A": 15.3, "surface_cell": {"a": 4.41, "b": 7.1, "gamma": 90.0}}}, "ground_state": {"method": "r²SCAN", "program": "our DFT code", "energy_above_hull_meV_per_atom": 27, "magnetic_order_without_4f_moments": "none"}, "notes_on_the_results": {"notes": ["Another cut of this face gives 1.85 J/m².", "The remaining notes are on the crystal's structure and ground state.", "The crystal lies 27 meV per atom above another structure of this formula, one built by analogy with a form of ErZnGa, in space group P6_3mc."]}, "run_times": {"this_property": ["The learned potential PET-OMat, first guess at the structure, which DFT may not use (6 atoms): 9 s on 4 vCPUs (AMD EPYC).", "The learned potential PET-OMat, screening and relaxations of candidate slabs, 3 runs (at most 112 atoms): from 51 s (1 face) to 5.0 min (13 faces) on 16 vCPUs (AMD EPYC), summing to 6.8 min.", "Our DFT code, r²SCAN relaxation in a fixed cell, 4 runs (cell with vacuum): from 9 s (12 atoms, 81 k-points, 4 steps) to 45 s (48 atoms, 30 k-points, 5 steps) on 16 vCPUs (AMD EPYC), summing to 1.9 min.", "Our DFT code, r²SCAN single point, 4 runs: from 24 s (24 atoms, 104 k-points, cell with vacuum) to 55 s (48 atoms, 56 k-points, cell with vacuum) on 16 vCPUs, summing to 2.4 min.", "Our DFT code, r²SCAN single point, 4 runs: from 23 s (6 atoms, 1,690 k-points) to 2.4 min (6 atoms, 1,950 k-points) on 4 vCPUs (Intel Xeon), summing to 5.0 min.", "Together these used 3.3 vCPU-hours.", "These runs were for 4 cuts of its faces together."]}}